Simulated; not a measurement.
{"formula": "CuZn2GaSe4", "space_group": "I-42m", "property": "effective masses", "method": {"name": "r²SCAN without spin–orbit coupling or phonons, as the bare bands' conductivity masses, averaged over each edge's carriers at 300 K", "program": "The DFT code and BoltzTraP2 26.3.1"}, "notes": ["A carrier's mass is the harmonic mean over directions.", "The distance to the next band is the least at one k-point, among the states within 0.1 eV of the edge.", "The remaining notes are on the crystal's structure and ground state.", "r²SCAN puts Cu's and Ag's filled d levels too high, so such a compound's gap is typically 0.6 to 1.1 eV too narrow, and can close."], "caution": "Some of these results are doubtful; see the notes after them.", "structure": {"cell": {"a": 5.64, "c": 11.201}, "sites": [["Cu", "2a", 0, 0, 0], ["Zn", "4d", 0, 0.5, 0.25], ["Ga", "2b", 0, 0, 0.5], ["Se", "8i", 0.2492, 0.2492, 0.1225]], "relaxed_in": "r²SCAN", "starting_structure": "a calculated one from the Materials Project"}, "values": {"electron_mass_mₑ": 0.12, "electron_masses_by_direction_mₑ": {"in the ab plane": 0.12, "along c": 0.12}, "electron_density_of_states_mass_mₑ": 0.11, "effective_density_of_conduction_states_at_300_K_per_cm3": 9.3e+17, "conduction_bottom_at": "Γ", "distance_to_the_next_conduction_band_eV": 1.44, "hole_mass_mₑ": 0.81, "hole_masses_by_direction_mₑ": {"in the ab plane": 0.85, "along c": 0.76}, "hole_density_of_states_mass_mₑ": 1.1, "effective_density_of_valence_states_at_300_K_per_cm3": 2.8e+19, "valence_top_at": "Γ", "distance_to_the_next_valence_band_eV": 0.0}, "ground_state": {"method": "r²SCAN", "program": "dft", "energy_above_hull_meV_per_atom": 4, "magnetic_order": "none"}, "notes_on_the_results": {"notes": ["The gap of these bands, 1.04 eV, is well under HSE06's with spin–orbit coupling, 1.76, so a light band's mass is probably too light."], "on_the_method": {"known_error": "These bands' gap is far from HSE06's, which our tests don't cover, and a light band's mass can then be off by a factor of two or more."}}, "run_times": {"this_property": ["r²SCAN single point with band energies (8 atoms, 75 k-points, bands at 38 k-points): 24 s on 4 vCPUs (AMD EPYC).", "r²SCAN single point with band energies, 5 runs (8 atoms, 75 k-points): from 10 s (bands at 255 k-points) to 30 s (bands at 320 k-points) on 16 vCPUs (AMD EPYC), summing to 1.7 min.", "BoltzTraP2, band interpolation and Boltzmann transport (8 atoms, 4 bands, 599 irreducible k-points): 18 s on 4 vCPUs (AMD EPYC).", "Together these used 30 vCPU-minutes."]}}